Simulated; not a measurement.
{"material": "amorphous SiO₂/largely crystalline HfO₂ with an oxide layer of 75% Ba and 25% La", "family": "dipole layers between amorphous silica and largely crystalline hafnia", "design": {"dopant": "Ba", "codopant": "La", "share": 25}, "added_cations_1e14_per_cm2": {"Ba": 5.44, "La": 1.81}, "method": "Learned potentials made this structure. NEP89 quenched the two films, and PET-MAD relaxed them, and then, with every mass set to 25 u, melted the middle of the stack at 5000 K, held it at 3200 K for 4.5 ps, cooled it to 1400 K in 9 ps and then to 100 K, and relaxed it. r²SCAN at 500 eV (PAW, Γ point, dipole correction) then relaxed it for up to 12 steps, towards 0.12 eV/Å. Atoms tagged 0 stayed where the potentials put them, and those tagged 2 moved as one body. The undoped stacks' and crystalline oxides' values were calculated beforehand in the DFT code, with the same PAW files. A threshold shift is the vacuum step of a blank, which is the same stack with a layer of HfO₂, less this stack's.", "check_against_measurements": "This method missed its check: for six elements, differences between mean shifts were 0.32 V off, where 0.25 was allowed and predicting no change gives 0.44. That supports a large change's direction, and not its size. The other quantities are unchecked. No measured shift was compared for Ba.", "limits": "There is no silicon channel, gate metal or fixed charge, and the layer was put at the interface by hand. The potentials have no explicit long-range electrostatics. PET-MAD's energies favour large dipoles more than r²SCAN's do, so it probably exaggerates differences between layers. The slab's free faces can set its gap. The melt's height is fixed by an assumed volume for each oxide, which the added thickness mostly repeats.", "note": "This is one small glass. Its step scatters from glass to glass by 0.6 to 1.2 V, depending on the layer, so only the mean of many is a prediction. A state's shares are as the DFT code divides it among the atoms, and another division would give other shares.", "zero_of_the_shifts": "The blank only adds HfO₂ to HfO₂, which should shift nothing, yet its vacuum step lies 0.26 ± 0.05 V from that of the stack with no layer, for an unknown cause. So the zero of these shifts is unsure by about that much, and those from the blank were mostly more negative than the measured ones.", "threshold_shift_of_all_cells_V": {"mean": -1.266, "standard_error": 0.076, "cells": 128, "mean_from_the_stack_with_no_layer": -1.001}, "r2SCAN": {"vacuum_step_hafnia_less_silica_eV": -1.253, "slab_gap_eV": 3.982, "highest_filled_state_shares": {"Si": 0.0, "O": 0.93, "Hf": 0.02, "La": 0.02, "Ba": 0.03}, "lowest_empty_state_shares": {"Si": 0.0, "O": 0.4, "Hf": 0.6, "La": 0.0, "Ba": 0.0}, "threshold_shift_V": -0.542, "largest_force_left_eV_per_angstrom": 0.096, "dopants": {"Ba": {"effective_coordination_number": 6.22, "oxygen_bond_angstrom": 2.713, "share_of_its_oxygens_on_Si": 0.46, "share_of_its_oxygens_on_Hf": 0.58}, "La": {"effective_coordination_number": 4.86, "oxygen_bond_angstrom": 2.394, "share_of_its_oxygens_on_Si": 0.56, "share_of_its_oxygens_on_Hf": 0.44}}, "Si_O_Si_bridges": 43, "oxygens_on_one_Si": 10, "O_O_bonds": 0}, "structure_from_the_learned_potentials": {"cell_angstrom": [10.5, 10.5, 29.0], "elements": "Si O O Si O O Si O O O O O O O O O O O Si Si O Si O O O O Si Si O O Si O O Si Si O Si O Si Si O O O O Si Si O O O O O O O Si Si O O O Si Si Si O O Si O O O Si O O O Si O O O O Hf O O O O Hf O O O O Hf O O O O O O Hf O Hf O O Hf O O O O Hf Hf Hf Hf Hf O Hf Hf Hf Hf O Hf Hf Hf O Hf O O O O Hf O Hf O O O O O O O O O O Hf O O Hf O Hf O O La Ba O O O O Ba O O Ba O Ba Ba La O Ba O", "tags": "00100110100011011001000010011011101100100111100001101101110010010111010111121121111211222212122221221222112121112122112211122111221212221122211211111111111111111", "positions_angstrom": [[9.808, 4.388, 5.827], [6.827, 3.411, 7.621], [1.064, 5.573, 12.376], [0.954, 9.727, 6.275], [6.502, 7.398, 5.279], [5.048, 7.08, 9.638], [2.943, 4.457, 8.916], [2.878, 5.903, 8.183], [7.947, 7.227, 9.642], [0.759, 0.532, 5.289], [5.803, 4.938, 5.831], [9.678, 7.114, 7.283], [9.91, 3.652, 15.883], [5.212, 0.345, 13.992], [9.866, 4.404, 7.442], [3.017, 8.386, 8.826], [7.163, 0.674, 11.454], [4.779, 7.23, 7.116], [6.358, 0.833, 6.263], [8.698, 0.093, 10.993], [8.28, 4.0, 5.433], [10.03, 7.358, 5.719], [0.396, 3.266, 5.334], [7.738, 0.859, 7.161], [6.366, 4.92, 9.759], [0.888, 8.255, 5.593], [6.811, 3.658, 6.025], [1.526, 5.906, 10.915], [1.937, 7.493, 10.991], [4.859, 0.7, 6.979], [0.112, 4.27, 8.922], [1.487, 10.092, 10.247], [6.57, 6.765, 11.742], [3.263, 0.778, 7.413], [5.866, 3.626, 8.926], [2.836, 4.936, 10.504], [3.914, 7.117, 8.459], [10.159, 9.804, 7.297], [5.631, 1.877, 14.287], [6.037, 6.415, 6.474], [4.265, 3.652, 8.44], [10.075, 3.316, 13.092], [5.942, 2.442, 10.026], [1.588, 3.664, 8.58], [6.484, 6.491, 10.183], [0.844, 1.93, 6.14], [7.196, 6.24, 7.633], [6.655, 10.052, 5.282], [10.175, 5.834, 5.153], [2.715, 1.686, 11.685], [0.403, 5.714, 9.7], [2.39, 1.992, 6.702], [3.674, 9.711, 11.062], [2.794, 0.631, 10.533], [7.415, 8.677, 5.676], [8.725, 9.164, 11.64], [10.026, 3.4, 10.182], [3.278, 1.021, 9.024], [9.21, 0.554, 7.808], [8.287, 7.394, 8.051], [9.535, 2.801, 11.648], [6.299, 2.237, 5.418], [8.869, 8.301, 5.032], [2.498, 8.809, 10.288], [10.222, 1.77, 7.339], [7.955, 3.199, 11.616], [4.496, 2.707, 15.086], [6.662, 2.235, 11.468], [7.6, 8.695, 7.318], [8.904, 0.298, 9.373], [2.43, 9.941, 6.943], [0.067, 2.793, 14.616], [1.282, 8.197, 18.83], [1.076, 0.171, 18.208], [6.31, 5.283, 20.319], [6.278, 8.974, 23.957], [4.676, 6.421, 19.7], [6.604, 7.706, 19.587], [2.78, 8.976, 23.959], [7.713, 8.748, 14.527], [9.385, 8.691, 16.907], [7.898, 7.285, 15.961], [4.211, 8.33, 19.215], [4.525, 6.571, 21.955], [4.546, 7.96, 14.093], [6.33, 6.132, 15.57], [4.523, 2.573, 23.531], [9.777, 6.535, 23.916], [1.027, 9.295, 22.146], [2.777, 3.721, 23.968], [8.297, 5.74, 17.847], [6.274, 1.28, 23.902], [10.2, 1.211, 14.799], [2.777, 10.41, 22.426], [1.019, 1.325, 21.946], [6.279, 10.411, 22.429], [4.523, 1.32, 21.945], [9.286, 6.468, 14.934], [9.778, 10.415, 22.432], [9.778, 8.978, 23.964], [9.78, 5.211, 20.26], [4.528, 9.293, 22.14], [8.027, 1.324, 21.95], [4.529, 7.827, 23.536], [7.813, 1.439, 19.726], [2.818, 9.463, 18.303], [1.024, 2.573, 23.536], [0.904, 6.446, 19.76], [6.272, 3.722, 23.959], [6.04, 9.32, 18.598], [8.029, 6.329, 19.795], [9.768, 4.153, 17.794], [8.03, 7.827, 23.536], [7.922, 10.408, 18.347], [6.275, 5.161, 22.435], [2.776, 5.162, 22.441], [9.946, 9.363, 18.69], [4.61, 5.771, 17.881], [1.028, 7.829, 23.541], [9.775, 1.282, 23.906], [2.965, 2.584, 19.539], [8.437, 2.786, 18.417], [2.759, 0.082, 20.294], [9.777, 5.165, 22.442], [8.03, 6.573, 21.954], [1.223, 1.504, 19.782], [3.103, 8.64, 16.552], [6.24, 0.082, 20.337], [8.028, 4.047, 22.149], [8.031, 9.296, 22.143], [2.762, 5.716, 20.23], [2.777, 6.534, 23.912], [6.207, 8.503, 16.837], [2.773, 1.28, 23.897], [1.026, 4.048, 22.154], [6.28, 6.531, 23.906], [4.576, 7.174, 15.87], [0.781, 5.566, 17.962], [4.522, 4.044, 22.144], [8.025, 2.575, 23.536], [9.774, 3.724, 23.968], [4.507, 1.441, 19.873], [9.79, 0.414, 20.193], [1.023, 6.576, 21.958], [8.36, 0.163, 15.633], [6.374, 3.911, 16.96], [7.032, 1.963, 15.098], [4.506, 0.25, 18.207], [9.724, 1.197, 11.637], [0.576, 2.934, 18.631], [2.761, 3.835, 17.126], [3.203, 5.803, 15.462], [1.67, 2.965, 14.713], [9.14, 6.752, 12.431], [5.712, 2.571, 12.739], [3.365, 4.372, 13.254], [2.595, 0.574, 14.052], [6.038, 8.944, 12.804], [6.089, 2.49, 19.4], [1.02, 7.06, 15.831], [9.519, 7.781, 19.811]]}, "structure_after_r2SCAN": {"cell_angstrom": [10.5, 10.5, 29.0], "elements": "Si O O Si O O Si O O O O O O O O O O O Si Si O Si O O O O Si Si O O Si O O Si Si O Si O Si Si O O O O Si Si O O O O O O O Si Si O O O Si Si Si O O Si O O O Si O O O Si O O O O Hf O O O O Hf O O O O Hf O O O O O O Hf O Hf O O Hf O O O O Hf Hf Hf Hf Hf O Hf Hf Hf Hf O Hf Hf Hf O Hf O O O O Hf O Hf O O O O O O O O O O Hf O O Hf O Hf O O La Ba O O O O Ba O O Ba O Ba Ba La O Ba O", "tags": "00100110100011011001000010011011101100100111100001101101110010010111010111121121111211222212122221221222112121112122112211122111221212221122211211111111111111111", "positions_angstrom": [[9.808, 4.388, 5.827], [6.827, 3.411, 7.621], [1.057, 5.602, 12.388], [0.954, 9.727, 6.275], [6.502, 7.398, 5.279], [5.044, 7.058, 9.632], [2.939, 4.455, 8.9], [2.878, 5.903, 8.183], [7.921, 7.19, 9.632], [0.759, 0.532, 5.289], [5.803, 4.938, 5.831], [9.678, 7.114, 7.283], [10.044, 3.495, 15.617], [5.666, 0.236, 13.996], [9.866, 4.404, 7.442], [3.027, 8.392, 8.798], [7.21, 0.553, 11.377], [4.779, 7.23, 7.116], [6.358, 0.833, 6.263], [8.753, -0.014, 10.935], [8.28, 4.0, 5.433], [10.03, 7.358, 5.719], [0.396, 3.266, 5.334], [7.738, 0.859, 7.161], [6.352, 4.85, 9.751], [0.888, 8.255, 5.593], [6.811, 3.658, 6.025], [1.51, 5.9, 10.919], [1.916, 7.482, 10.935], [4.859, 0.7, 6.979], [0.118, 4.245, 8.899], [1.476, 10.089, 10.19], [6.522, 6.639, 11.694], [3.263, 0.778, 7.413], [5.856, 3.572, 8.905], [2.806, 4.92, 10.485], [3.914, 7.117, 8.459], [10.159, 9.804, 7.297], [5.749, 1.852, 14.139], [6.037, 6.415, 6.474], [4.265, 3.652, 8.44], [10.232, 3.196, 12.928], [5.991, 2.328, 9.92], [1.595, 3.663, 8.541], [6.465, 6.417, 10.132], [0.844, 1.93, 6.14], [7.196, 6.24, 7.633], [6.655, 10.052, 5.282], [10.175, 5.834, 5.153], [2.736, 1.653, 11.667], [0.374, 5.67, 9.719], [2.39, 1.992, 6.702], [3.659, 9.691, 11.019], [2.78, 0.612, 10.512], [7.415, 8.677, 5.676], [8.833, 9.04, 11.502], [10.023, 3.309, 10.086], [3.283, 1.022, 9.016], [9.21, 0.554, 7.808], [8.287, 7.394, 8.051], [9.584, 2.683, 11.546], [6.299, 2.237, 5.418], [8.869, 8.301, 5.032], [2.47, 8.801, 10.247], [10.222, 1.77, 7.339], [7.996, 3.066, 11.557], [4.475, 2.475, 14.894], [6.708, 2.111, 11.357], [7.6, 8.695, 7.318], [8.883, 0.253, 9.334], [2.43, 9.941, 6.943], [0.088, 2.498, 14.421], [1.071, 8.187, 18.426], [0.868, 0.152, 17.711], [6.082, 5.227, 19.811], [6.058, 8.9, 23.455], [4.454, 6.407, 19.241], [6.368, 7.662, 19.121], [2.56, 8.902, 23.457], [7.638, 8.462, 14.085], [9.178, 8.56, 16.456], [7.724, 7.093, 15.6], [3.996, 8.305, 18.757], [4.305, 6.497, 21.452], [4.284, 8.127, 13.762], [6.091, 6.04, 15.116], [4.303, 2.499, 23.029], [9.556, 6.461, 23.414], [0.807, 9.222, 21.643], [2.557, 3.648, 23.466], [8.048, 5.687, 17.401], [6.054, 1.206, 23.399], [9.984, 1.007, 14.554], [2.557, 10.337, 21.923], [0.799, 1.251, 21.444], [6.059, 10.337, 21.926], [4.303, 1.246, 21.443], [9.094, 6.126, 14.7], [9.558, 10.341, 21.929], [9.558, 8.904, 23.461], [9.552, 5.172, 19.759], [4.308, 9.22, 21.638], [7.807, 1.25, 21.447], [4.308, 7.753, 23.033], [7.622, 1.363, 19.235], [2.589, 9.412, 17.857], [0.804, 2.499, 23.034], [0.683, 6.409, 19.269], [6.052, 3.648, 23.456], [5.824, 9.262, 18.1], [7.8, 6.305, 19.33], [9.577, 4.133, 17.405], [7.81, 7.753, 23.034], [7.705, 10.348, 17.838], [6.055, 5.088, 21.932], [2.556, 5.088, 21.939], [9.748, 9.296, 18.191], [4.38, 5.814, 17.406], [0.808, 7.755, 23.038], [9.555, 1.208, 23.404], [2.77, 2.476, 19.012], [8.241, 2.748, 17.993], [2.555, 0.008, 19.809], [9.557, 5.091, 21.94], [7.81, 6.499, 21.451], [1.001, 1.441, 19.307], [2.857, 8.599, 16.095], [6.028, -0.003, 19.837], [7.808, 3.973, 21.646], [7.811, 9.222, 21.641], [2.543, 5.657, 19.728], [2.557, 6.46, 23.41], [6.024, 8.408, 16.368], [2.553, 1.206, 23.394], [0.806, 3.974, 21.651], [6.06, 6.457, 23.404], [4.392, 7.079, 15.446], [0.564, 5.597, 17.461], [4.302, 3.97, 21.641], [7.805, 2.502, 23.033], [9.554, 3.65, 23.466], [4.305, 1.349, 19.372], [9.574, 0.332, 19.706], [0.803, 6.502, 21.456], [8.062, 0.006, 15.197], [6.133, 3.879, 16.691], [7.125, 2.178, 14.896], [4.295, 0.179, 17.678], [9.779, 1.088, 11.543], [0.346, 3.006, 18.406], [2.489, 3.828, 16.766], [3.05, 5.711, 14.995], [1.692, 2.487, 14.571], [9.03, 6.58, 12.247], [5.679, 2.433, 12.561], [3.219, 3.952, 13.014], [2.937, 0.177, 14.177], [5.962, 8.837, 12.508], [5.887, 2.411, 18.968], [0.875, 6.962, 15.131], [9.295, 7.739, 19.325]]}, "run_times": ["melt and quench of 2 cells with the learned potential PET-MAD, 64 runs (161 atoms): 2,527 to 5,559 s each on 4 vCPUs (AMD EPYC, Intel Xeon).", "r²SCAN relaxation, 128 runs (161 atoms): 138 to 1,475 s each on 16 vCPUs (AMD EPYC, Intel Xeon).", "HSE06 single point, 4 runs (161 atoms): 414 to 770 s each on 16 vCPUs (AMD EPYC, Intel Xeon)."]}